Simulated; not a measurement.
{"formula": "Ca3Au4Sb2", "space_group": "C2/m", "property": "electric field gradients and quadrupole couplings", "method": {"name": "r²SCAN", "program": "dft", "known_error": "These runs use's own PAW data, which differ from the ground state's."}, "notes": ["The gradients are for atoms at rest. Vzz is the tensor's principal value of largest size. A coupling is the size of eQVzz/h, for the isotope's tabulated quadrupole moment Q (Stone, IAEA, INDC(NDS)-0833, 2021). A site's number counts its element's sites in the structure's order.", "Spin–orbit coupling is left out, which can move the gradients at and beside Au and Sb. In our tests it moved some heavy elements' by next to nothing, and Bi's in Bi₂Se₃ by over half."], "caution": "Some of these results are doubtful; see the notes after them.", "structure": {"cell": {"a": 11.281, "b": 4.608, "c": 9.093, "beta": 111.33}, "sites": [["Ca", "2a", 0, 0, 0], ["Ca", "4i", 0.3382, 0, 0.3308], ["Au", "4i", 0.0549, 0, 0.3907], ["Au", "4i", 0.2791, 0, 0.9437], ["Sb", "4i", 0.3884, 0, 0.7218]], "relaxed_in": "r²SCAN", "starting_structure": "a calculated one from the Alexandria database"}, "values": {"sites": {"Ca1": {"Vzz_1e21_V_per_m2": 0.34, "asymmetry": 0.41, "isotope": "43Ca", "quadrupole_coupling_size_MHz": 0.334, "highest_NQR_line_MHz": 0.07}, "Ca2": {"Vzz_1e21_V_per_m2": 0.32, "asymmetry": 0.97, "isotope": "43Ca", "quadrupole_coupling_size_MHz": 0.318, "highest_NQR_line_MHz": 0.061}, "Au1": {"Vzz_1e21_V_per_m2": 37.3, "asymmetry": 0.1, "Vzz_axis": "at 90° to its shortest bond (to Sb)", "isotope": "197Au", "quadrupole_coupling_size_MHz": 493, "highest_NQR_line_MHz": 247}, "Au2": {"Vzz_1e21_V_per_m2": 32.7, "asymmetry": 0.22, "Vzz_axis": "at 90° to its shortest bond (to Au)", "isotope": "197Au", "quadrupole_coupling_size_MHz": 432, "highest_NQR_line_MHz": 218}, "Sb": {"Vzz_1e21_V_per_m2": -19.3, "asymmetry": 0.39, "isotope": "121Sb", "quadrupole_coupling_size_MHz": 253, "highest_NQR_line_MHz": 73.9}}}, "ground_state": {"method": "r²SCAN", "program": "dft", "energy_above_hull_meV_per_atom": 23, "magnetic_order": "none"}, "notes_on_the_results": {"notes": ["By Löwdin's projections in the DFT code, Au1's d orbitals hold 9.70 electrons, and dxy + dx²−y² − (dxz + dyz)/2 − dz² is −0.07, with z along the axis of Vzz; Au2's d orbitals hold 9.72 electrons, and dxy + dx²−y² − (dxz + dyz)/2 − dz² is −0.06, with z along the axis of Vzz. These counts move charge from anions to cations, so they compare only between sites with like neighbours, and to about 0.03 electron. A positive imbalance makes Vzz more positive, but uneven p orbitals, which aren't counted, often outweigh it.", "The gradient at Au1 and Au2 is less sure than the known error says. Those of linear gold(I) were 11 to 38% too small, and those of square-planar gold(III) up to 1.9 mm/s off, most of all where the measured one is near zero.", "At Ca1, Ca2 and Sb, a coarser mesh of k-points may change the gradient by up to a quarter, or by 0.04 × 10²¹ V/m² where it is small.", "Where the asymmetry is near 1, Vzz's sign and axis say little."]}, "run_times": {"this_property": ["r²SCAN single point with electric field gradients (9 atoms, 1,944 k-points): 4.4 min on 16 vCPUs (Intel Xeon).", "r²SCAN single point with electric field gradients on a coarser k-mesh as a check (9 atoms, 864 k-points): 2.7 min on 4 vCPUs (Intel Xeon).", "r²SCAN single point (9 atoms, 480 k-points): 16 s on 16 vCPUs (AMD EPYC).", "Together these used 85 vCPU-minutes."]}}